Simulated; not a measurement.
{"material": "amorphous SiO₂/largely crystalline HfO₂ with an oxide layer of 50% In and 50% Ti", "family": "dipole layers between amorphous silica and largely crystalline hafnia", "design": {"dopant": "In", "codopant": "Ti", "share": 50}, "added_cations_1e14_per_cm2": {"In": 3.63, "Ti": 3.63}, "method": "Learned potentials made this structure. NEP89 quenched the two films, and PET-MAD relaxed them, and then, with every mass set to 25 u, melted the middle of the stack at 5000 K, held it at 3200 K for 4.5 ps, cooled it to 1400 K in 9 ps and then to 100 K, and relaxed it. r²SCAN at 500 eV (PAW, Γ point, dipole correction) then relaxed it for up to 12 steps, towards 0.12 eV/Å. Atoms tagged 0 stayed where the potentials put them, and those tagged 2 moved as one body. The undoped stacks' and crystalline oxides' values were calculated beforehand in the DFT code, with the same PAW files. A threshold shift is the vacuum step of a blank, which is the same stack with a layer of HfO₂, less this stack's.", "check_against_measurements": "This method missed its check: for six elements, differences between mean shifts were 0.32 V off, where 0.25 was allowed and predicting no change gives 0.44. That supports a large change's direction, and not its size. The other quantities are unchecked. No measured shift was compared for In. Measured with Ti alone, in other stacks: about +0.25 V for 1 nm of its oxide (Maeng et al., Applied Physics Letters 96, 082905, 2010).", "limits": "There is no silicon channel, gate metal or fixed charge, and the layer was put at the interface by hand. The potentials have no explicit long-range electrostatics. PET-MAD's energies favour large dipoles more than r²SCAN's do, so it probably exaggerates differences between layers. The slab's free faces can set its gap. The melt's height is fixed by an assumed volume for each oxide, which the added thickness mostly repeats.", "note": "This is one small glass. Its step scatters from glass to glass by 0.6 to 1.2 V, depending on the layer, so only the mean of many is a prediction. A state's shares are as the DFT code divides it among the atoms, and another division would give other shares.", "zero_of_the_shifts": "The blank only adds HfO₂ to HfO₂, which should shift nothing, yet its vacuum step lies 0.26 ± 0.05 V from that of the stack with no layer, for an unknown cause. So the zero of these shifts is unsure by about that much, and those from the blank were mostly more negative than the measured ones. This layer's mean shift is negative from the blank and positive from the stack with no layer, so the calculation doesn't show which way it moves a threshold.", "threshold_shift_of_all_cells_V": {"mean": -0.048, "standard_error": 0.059, "cells": 126, "mean_from_the_stack_with_no_layer": 0.223}, "r2SCAN": {"vacuum_step_hafnia_less_silica_eV": -2.205, "slab_gap_eV": 2.94, "highest_filled_state_shares": {"O": 0.96, "Si": 0.02, "Hf": 0.01, "Ti": 0.01, "In": 0.0}, "lowest_empty_state_shares": {"O": 0.2, "Si": 0.0, "Hf": 0.03, "Ti": 0.76, "In": 0.0}, "threshold_shift_V": 0.685, "largest_force_left_eV_per_angstrom": 0.054, "dopants": {"In": {"effective_coordination_number": 4.92, "oxygen_bond_angstrom": 2.126, "share_of_its_oxygens_on_Si": 0.59, "share_of_its_oxygens_on_Hf": 0.59}, "Ti": {"effective_coordination_number": 4.43, "oxygen_bond_angstrom": 1.897, "share_of_its_oxygens_on_Si": 0.29, "share_of_its_oxygens_on_Hf": 0.71}}, "Si_O_Si_bridges": 40, "oxygens_on_one_Si": 16, "O_O_bonds": 0}, "structure_from_the_learned_potentials": {"cell_angstrom": [10.5, 10.5, 29.0], "elements": "O Si O Si O O O Si O O Si Si O O Si Si O Si O Si O O O O O O Si O O Si Si O Si O O O O O O O O O Si O Si Si Si Si O O O O O O O O Si Si O O O O Si Si O O Si O O O O Si O O Hf O Hf O O O O O O O Hf Hf O Hf O O O O O O O O O O O Hf O Hf O O O Hf Hf O Hf O Hf O O O O Hf O O O O O Hf Hf Hf O Hf O Hf O O O O O Hf Hf O Hf Hf Hf O Hf O Hf O O Ti O Ti O O In O O In O O O In O Ti Ti O O O In O", "tags": "1001101011100111000101100011100111001000000110010111100010001011001111101211211111111112221221112222222121112221222121212221111122212112222111221111111111111111111111", "positions_angstrom": [[0.896, 8.632, 13.032], [8.084, 5.656, 6.706], [2.458, 1.23, 7.902], [0.232, 10.121, 12.767], [4.374, 6.3, 10.018], [4.621, 7.228, 5.611], [2.285, 3.141, 9.993], [8.967, 0.831, 7.29], [1.355, 2.827, 16.273], [8.183, 5.954, 15.184], [2.391, 3.76, 11.52], [7.81, 8.662, 6.907], [7.625, 8.585, 8.54], [8.362, 7.555, 12.948], [4.973, 5.537, 11.307], [6.852, 9.499, 9.666], [8.011, 5.58, 8.334], [2.859, 3.557, 5.873], [8.404, 7.239, 6.379], [8.738, 6.111, 13.653], [5.014, 1.647, 7.349], [5.236, 6.667, 12.472], [1.316, 4.925, 11.949], [6.356, 9.006, 6.275], [0.539, 3.223, 8.07], [4.599, 8.04, 8.074], [6.69, 1.509, 11.101], [8.358, 4.819, 12.822], [9.014, 4.268, 10.278], [5.016, 5.669, 6.025], [3.93, 6.607, 8.5], [7.564, 0.319, 10.362], [1.258, 7.384, 9.379], [6.397, 4.8, 11.054], [9.648, 1.973, 6.342], [4.716, 5.544, 7.603], [0.441, 0.188, 11.212], [10.43, 6.488, 9.058], [6.643, 5.344, 5.941], [5.637, 10.237, 8.864], [2.336, 6.854, 8.258], [2.965, 3.714, 7.484], [6.07, 1.26, 8.496], [7.686, 2.592, 11.755], [5.064, 7.724, 13.688], [10.417, 3.417, 6.552], [4.815, 8.59, 6.545], [7.134, 0.781, 16.808], [9.85, 0.458, 8.585], [8.416, 6.567, 10.697], [9.34, 8.912, 10.613], [1.038, 0.46, 13.951], [3.884, 4.417, 11.712], [3.967, 4.629, 5.278], [7.546, 1.38, 7.848], [0.984, 8.976, 9.15], [8.24, 7.995, 11.361], [3.644, 0.997, 6.76], [3.87, 9.921, 6.33], [9.304, 4.615, 6.321], [5.635, 0.945, 12.13], [1.226, 3.705, 5.569], [9.084, 5.713, 9.518], [7.847, 4.159, 11.425], [8.76, 9.914, 6.502], [3.258, 1.998, 5.513], [10.374, 9.968, 9.838], [6.748, 8.536, 10.978], [5.934, 2.195, 9.807], [10.328, 6.281, 14.015], [3.516, 0.808, 14.817], [2.073, 2.758, 8.437], [8.438, 0.051, 19.629], [3.228, 9.085, 21.9], [10.203, 6.706, 16.131], [8.392, 7.768, 19.815], [1.476, 7.97, 22.186], [4.917, 5.16, 19.605], [10.08, 2.839, 18.213], [10.348, 7.623, 18.049], [6.482, 10.108, 17.792], [8.466, 5.166, 19.927], [5.109, 2.51, 20.048], [3.137, 3.976, 14.581], [3.387, 1.176, 19.565], [2.959, 5.903, 19.66], [5.082, 10.402, 19.828], [10.227, 0.058, 23.288], [8.475, 4.155, 23.715], [4.974, 4.154, 23.722], [1.035, 8.28, 16.017], [8.478, 1.349, 23.664], [1.478, 9.409, 23.712], [5.11, 7.755, 20.09], [8.375, 2.555, 20.018], [1.092, 5.011, 19.557], [10.226, 9.085, 21.899], [8.475, 9.407, 23.714], [4.976, 6.598, 23.665], [3.228, 5.305, 23.291], [10.223, 1.308, 21.704], [3.228, 0.054, 23.291], [1.473, 6.599, 23.657], [0.193, 10.115, 18.496], [1.472, 1.35, 23.661], [10.169, 1.319, 19.531], [10.167, 6.373, 19.627], [2.182, 2.539, 12.541], [6.726, 0.056, 23.291], [3.229, 3.835, 21.9], [8.475, 2.719, 22.189], [1.427, 7.573, 20.04], [6.722, 3.836, 21.901], [3.228, 1.308, 21.709], [4.977, 9.406, 23.718], [2.171, 2.16, 14.468], [6.721, 6.559, 21.709], [2.849, 9.829, 19.133], [6.724, 9.087, 21.899], [1.524, 2.016, 19.994], [10.226, 6.557, 21.704], [8.475, 7.97, 22.188], [6.725, 5.304, 23.293], [1.743, 8.634, 17.995], [3.997, 1.871, 17.832], [8.886, 9.159, 18.169], [6.896, 2.125, 17.751], [4.74, 8.893, 18.368], [1.479, 4.157, 23.714], [3.228, 6.558, 21.707], [4.98, 1.349, 23.667], [3.242, 7.203, 18.226], [8.478, 6.596, 23.658], [4.879, 3.634, 18.113], [6.588, 6.36, 19.574], [10.227, 3.833, 21.899], [4.976, 7.968, 22.19], [1.478, 2.719, 22.187], [10.227, 5.305, 23.288], [6.229, 7.419, 17.847], [6.669, 1.05, 19.634], [9.754, 5.203, 17.623], [4.975, 2.718, 22.191], [6.725, 1.31, 21.707], [2.588, 6.552, 13.895], [1.346, 6.666, 12.635], [3.923, 8.88, 13.472], [8.508, 3.922, 18.599], [4.84, 6.805, 15.026], [1.741, 7.231, 10.907], [8.192, 9.52, 14.751], [6.695, 0.7, 15.265], [6.31, 8.751, 14.068], [6.395, 6.095, 16.25], [4.765, 4.781, 16.451], [2.923, 4.227, 18.292], [3.416, 9.202, 16.764], [5.194, 0.142, 13.876], [8.678, 0.288, 16.769], [1.142, 4.019, 17.558], [3.237, 5.485, 15.359], [9.155, 10.195, 13.147], [6.926, 4.745, 17.98], [1.516, 5.533, 16.363], [2.362, 9.317, 14.789], [8.706, 8.214, 16.276]]}, "structure_after_r2SCAN": {"cell_angstrom": [10.5, 10.5, 29.0], "elements": "O Si O Si O O O Si O O Si Si O O Si Si O Si O Si O O O O O O Si O O Si Si O Si O O O O O O O O O Si O Si Si Si Si O O O O O O O O Si Si O O O O Si Si O O Si O O O O Si O O Hf O Hf O O O O O O O Hf Hf O Hf O O O O O O O O O O O Hf O Hf O O O Hf Hf O Hf O Hf O O O O Hf O O O O O Hf Hf Hf O Hf O Hf O O O O O Hf Hf O Hf Hf Hf O Hf O Hf O O Ti O Ti O O In O O In O O O In O Ti Ti O O O In O", "tags": "1001101011100111000101100011100111001000000110010111100010001011001111101211211111111112221221112222222121112221222121212221111122212112222111221111111111111111111111", "positions_angstrom": [[0.874, 8.617, 12.964], [8.084, 5.656, 6.706], [2.458, 1.23, 7.902], [0.199, 10.102, 12.7], [4.368, 6.282, 10.014], [4.621, 7.228, 5.611], [2.314, 3.134, 9.974], [8.967, 0.831, 7.29], [1.336, 2.727, 16.162], [8.21, 5.862, 15.086], [2.434, 3.715, 11.496], [7.81, 8.662, 6.907], [7.625, 8.585, 8.54], [8.36, 7.538, 12.917], [5.004, 5.477, 11.255], [6.846, 9.491, 9.656], [8.011, 5.58, 8.334], [2.859, 3.557, 5.873], [8.404, 7.239, 6.379], [8.738, 6.065, 13.554], [5.014, 1.647, 7.349], [5.302, 6.574, 12.437], [1.356, 4.877, 11.917], [6.356, 9.006, 6.275], [0.539, 3.223, 8.07], [4.599, 8.04, 8.074], [6.695, 1.489, 11.078], [8.341, 4.774, 12.749], [9.045, 4.239, 10.233], [5.016, 5.669, 6.025], [3.93, 6.607, 8.5], [7.571, 0.295, 10.36], [1.256, 7.388, 9.358], [6.419, 4.749, 10.955], [9.648, 1.973, 6.342], [4.716, 5.544, 7.603], [0.438, 0.196, 11.17], [10.43, 6.488, 9.058], [6.643, 5.344, 5.941], [5.637, 10.237, 8.864], [2.336, 6.854, 8.258], [2.965, 3.714, 7.484], [6.07, 1.26, 8.496], [7.709, 2.552, 11.728], [5.049, 7.66, 13.607], [10.417, 3.417, 6.552], [4.815, 8.59, 6.545], [7.134, 0.711, 16.627], [9.85, 0.458, 8.585], [8.443, 6.54, 10.699], [9.346, 8.892, 10.576], [0.969, 0.435, 13.901], [3.927, 4.359, 11.693], [3.967, 4.629, 5.278], [7.546, 1.38, 7.848], [0.984, 8.976, 9.15], [8.244, 7.982, 11.323], [3.644, 0.997, 6.76], [3.87, 9.921, 6.33], [9.304, 4.615, 6.321], [5.602, 0.943, 12.071], [1.226, 3.705, 5.569], [9.095, 5.698, 9.503], [7.857, 4.106, 11.351], [8.76, 9.914, 6.502], [3.258, 1.998, 5.513], [10.369, 9.966, 9.815], [6.745, 8.508, 10.955], [5.952, 2.199, 9.796], [10.331, 6.216, 13.89], [3.49, 0.716, 14.702], [2.073, 2.758, 8.437], [8.414, -0.059, 19.448], [3.214, 8.958, 21.701], [10.195, 6.609, 15.999], [8.388, 7.645, 19.648], [1.462, 7.844, 21.986], [4.918, 5.043, 19.421], [10.058, 2.745, 18.056], [10.332, 7.523, 17.896], [6.467, 10.031, 17.59], [8.458, 5.04, 19.777], [5.09, 2.392, 19.855], [3.08, 3.928, 14.486], [3.375, 1.068, 19.364], [2.977, 5.808, 19.463], [5.07, 10.283, 19.638], [10.213, -0.07, 23.089], [8.461, 4.028, 23.515], [4.96, 4.028, 23.523], [1.016, 8.187, 15.874], [8.464, 1.222, 23.464], [1.464, 9.282, 23.513], [5.072, 7.624, 19.894], [8.352, 2.436, 19.836], [1.107, 4.899, 19.397], [10.212, 8.958, 21.7], [8.461, 9.28, 23.515], [4.962, 6.471, 23.466], [3.214, 5.178, 23.091], [10.209, 1.181, 21.504], [3.214, -0.073, 23.092], [1.459, 6.472, 23.458], [0.176, 10.013, 18.322], [1.458, 1.224, 23.462], [10.151, 1.206, 19.338], [10.16, 6.243, 19.444], [2.207, 2.462, 12.468], [6.712, -0.072, 23.091], [3.215, 3.708, 21.7], [8.46, 2.592, 21.989], [1.426, 7.456, 19.846], [6.708, 3.709, 21.702], [3.214, 1.181, 21.509], [4.963, 9.279, 23.518], [2.151, 2.065, 14.376], [6.707, 6.432, 21.509], [2.842, 9.727, 18.947], [6.71, 8.96, 21.699], [1.509, 1.904, 19.788], [10.212, 6.43, 21.505], [8.461, 7.843, 21.989], [6.711, 5.177, 23.093], [1.731, 8.535, 17.83], [3.997, 1.762, 17.638], [8.87, 9.049, 18.002], [6.896, 2.048, 17.578], [4.734, 8.795, 18.167], [1.465, 4.03, 23.515], [3.213, 6.431, 21.508], [4.966, 1.222, 23.468], [3.238, 7.084, 18.007], [8.463, 6.469, 23.459], [4.877, 3.526, 17.927], [6.579, 6.251, 19.389], [10.213, 3.706, 21.7], [4.962, 7.841, 21.99], [1.464, 2.592, 21.988], [10.213, 5.178, 23.088], [6.248, 7.341, 17.679], [6.65, 0.935, 19.439], [9.73, 5.109, 17.491], [4.961, 2.591, 21.992], [6.711, 1.183, 21.508], [2.576, 6.536, 13.845], [1.347, 6.613, 12.564], [3.92, 8.806, 13.317], [8.488, 3.814, 18.433], [4.806, 6.767, 14.958], [1.766, 7.208, 10.873], [8.176, 9.446, 14.618], [6.696, 0.673, 15.09], [6.282, 8.682, 14.015], [6.397, 6.008, 16.085], [4.795, 4.668, 16.27], [2.934, 4.133, 18.104], [3.401, 9.117, 16.592], [5.168, 0.063, 13.77], [8.672, 0.197, 16.604], [1.124, 3.924, 17.427], [3.222, 5.417, 15.278], [9.114, 10.169, 13.026], [6.924, 4.671, 17.815], [1.478, 5.442, 16.248], [2.336, 9.214, 14.628], [8.697, 8.127, 16.127]]}, "run_times": ["melt and quench of 2 cells with the learned potential PET-MAD, 64 runs (166 atoms): 2,006 to 6,057 s each on 4 vCPUs (AMD EPYC, Intel Xeon).", "r²SCAN relaxation, 127 runs (166 atoms): 87 to 971 s each on 16 vCPUs (AMD EPYC, Intel Xeon).", "HSE06 single point, 4 runs (166 atoms): 554 to 1,938 s each on 16 vCPUs (AMD EPYC, Intel Xeon)."]}